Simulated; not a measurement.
{"formula": "BiNiO3", "space_group": "R-3", "property": "electric field gradients and quadrupole couplings", "method": {"name": "r²SCAN+U (U = 2.4 eV on Ni)", "program": "our DFT code", "known_error": "In our tests on 74 crystals, none a known magnet or with a U, 83 quadrupole couplings lay typically 10% from the measured ones, but small ones can be far off, and in four salts with nearly degenerate d orbitals Fe's Mössbauer splittings were mostly 1.6 to 3 times too large."}, "notes": ["The gradients are for atoms at rest. Vzz is the tensor's principal value of largest size. A coupling is the size of eQVzz/h, for the isotope's tabulated quadrupole moment Q (Stone, IAEA, INDC(NDS)-0833, 2021, and for Bi arXiv:2503.19488). The gradients are calculated with harder PAW data than usual, which can change the gradients at elements other than Bi by about a tenth.", "Spin–orbit coupling is left out, which can move the gradients at and beside Bi. In our tests it moved some heavy elements' by next to nothing, and Bi's in Bi₂Se₃ by over half.", "The gradient at Ni is less sure than the known error says. In our repeats of gradients over 0.3 × 10²¹ V/m² that passed our other checks, our DFT code's and VASP's sizes differed by over a quarter at 17 of 48 sites of Ni and 12 of 44 of Ir, against 4% of all others.", "The gradients are those of the magnetic state, whose order, uneven filling of the orbitals or slight distortion can give a site a gradient or an asymmetry that the structure's symmetry forbids. Where it makes a site's atoms differ, the largest is given. An NQR line leaves out the hyperfine field of that order, which would split it.", "The remaining notes are on the crystal's structure and ground state.", "r²SCAN+U can choose the wrong magnetic order, or give one to a crystal that really has none."], "caution": "Some of these results are doubtful; see the notes after them.", "values": {"sites": {"Bi": {"Vzz_1e21_V_per_m2": 17.4, "asymmetry": 0.0, "Vzz_axis": "along c", "isotope": "209Bi", "quadrupole_coupling_size_MHz": 177, "highest_NQR_line_MHz": 29.5}, "Ni": {"Vzz_1e21_V_per_m2": 0.06, "asymmetry": 0.0, "isotope": "61Ni", "quadrupole_coupling_size_MHz": 0.242, "highest_NQR_line_MHz": 0.121}, "O": {"Vzz_1e21_V_per_m2": -5.68, "asymmetry": 0.71, "isotope": "17O", "quadrupole_coupling_size_MHz": 3.51, "highest_NQR_line_MHz": 0.975}}}, "structure": {"cell": {"a": 5.495, "c": 14.406}, "sites": [["Bi", "6c", 0, 0, 0.1351], ["Ni", "6c", 0, 0, 0.3473], ["O", "18f", 0.0235, 0.3037, 0.2541]], "relaxed_in": "r²SCAN+U (U = 2.4 eV on Ni)", "starting_structure": "a calculated one from the Open Quantum Materials Database"}, "ground_state": {"method": "r²SCAN+U", "program": "our DFT code", "energy_above_hull_meV_per_atom": 143, "magnetic_order": "ferromagnetic", "kind_of_order_is_decided_in_this_method": false}, "notes_on_the_results": {"notes": ["By Löwdin's projections, Bi's p orbital along the axis of Vzz holds 0.55 electrons, and the two across it 0.56 each on average. These counts move charge from anions to cations, so they compare only between sites with like neighbours, and to about 0.03 electron. In our tests an imbalance of under 0.2 electron followed the gradient poorly.", "At Ni and O, a coarser mesh of k-points may change the gradient by up to a quarter, or by 0.04 × 10²¹ V/m² where it is small.", "The remaining notes are on the crystal's structure and ground state.", "Another structure of this formula, one from the Materials Project in space group P2_1/m, lies 110 meV per atom below the crystal.", "The magnetic order is undecided, since the lowest states are too close to rank with confidence.", "The electrons with a U may settle in several states, and this is the lowest that a search found in this cell.", "The crystal comes out as a metal with its U, which suits insulators: a U favours moments, and an order of charges or orbitals that would open a gap can be missed."]}, "run_times": {"this_property": ["Our DFT code, r²SCAN+U single point with electric field gradients, 2 runs (10 atoms, spin-polarised, 800 eV cutoff): 1.9 min (12×12×12 k-mesh) and 3.8 min (15×15×15 k-mesh) on 16 vCPUs (AMD EPYC).", "Our DFT code, r²SCAN+U single point (10 atoms, 784 k-points, spin-polarised): 32 s on 16 vCPUs (AMD EPYC).", "Together these used 99 vCPU-minutes."]}}